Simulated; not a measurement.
{"formula": "Sc3TaFe8", "space_group": "R3m", "property": "Bader charges", "method": {"name": "r²SCAN, with Bader's analysis of the density", "program": "our DFT code", "known_error": "In our tests on over 100 crystals, our DFT code's and VASP's mean charges of an element differed by 0.01 e in the median, and by about 0.3 e at most, in perchlorates, where our DFT code's match a calculation with all the electrons."}, "notes": ["Sites are numbered by element in the order of the structure's list, and are given only where an element's atoms differ by 0.05 e or more.", "A Bader charge is not an oxidation state: in a salt it's usually smaller, and in an alloy it also counts how the atoms share the space.", "Our own script averages the atoms' charges, and gives any maximum of the density on a bond between two like atoms of a non-metal or metalloid to those atoms.", "Electrons between the atoms, as in an electride, count as an atom's unless the density has a maximum there.", "The values leave out spin–orbit coupling.", "The remaining notes are on the crystal's structure and ground state.", "The magnetic orders were compared without spin–orbit coupling, which is strong on Ta, and can change which is lowest.", "r²SCAN can give a metal moments that are too large, or that the real one lacks, and can choose the wrong order."], "values": {"mean_charges_e": {"Sc": 1.44, "Ta": 0.63, "Fe": -0.62}, "charges_of_unlike_sites_e": {"Sc1": 1.47, "Sc2": 1.41, "Sc3": 1.43, "Fe1": -0.52, "Fe2": -0.71, "Fe3": -0.59, "Fe4": -0.65}, "mean_basin_volumes_Å3": {"Sc": 10.8, "Ta": 17.5, "Fe": 15.1}}, "structure": {"cell": {"a": 4.941, "c": 24.217}, "sites": [["Sc", "3a", 0, 0, 0], ["Sc", "3a", 0, 0, 0.125], ["Sc", "3a", 0, 0, 0.4997], ["Ta", "3a", 0, 0, 0.6246], ["Fe", "3a", 0, 0, 0.3122], ["Fe", "3a", 0, 0, 0.8123], ["Fe", "9b", 0.1658, 0.8342, 0.897], ["Fe", "9b", 0.1674, 0.8326, 0.3942]], "relaxed_in": "r²SCAN", "starting_structure": "a calculated one from the Alexandria database"}, "ground_state": {"method": "r²SCAN", "program": "our DFT code", "energy_above_hull_meV_per_atom": 0, "magnetic_order": "ferrimagnetic"}, "run_times": {"this_property": ["Our DFT code, r²SCAN single point with Bader charges (12 atoms, 500 k-points, spin-polarised): 80 s on 16 vCPUs (Intel Xeon)."]}}